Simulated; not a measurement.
{"formula": "Nb3Rh2Ir3", "space_group": "Immm", "property": "relaxed structure and formation energy", "method": {"name": "r²SCAN", "program": "dft", "known_error": "On alloys and other crystals with few anions or none in our tests, it missed measured formation enthalpies by 0.05 eV per atom and volumes by 1.5% on average. Its competing phases and elements may have used any of our builds. Put on one zero, their energies agreed within 0.13 meV per atom in nine of ten, but about one magnetic run in fifty ended in another state."}, "notes": ["A learned potential took the relaxation's first steps, and DFT finished it. No distortion of lower symmetry was looked for, except any that an order of spins or orbitals brings, so the crystal may be unstable against one.", "The values with spin–orbit coupling rest on a further run, with no atom moved and the spins started along c. All the others leave it out.", "The hull is built from a list of measured and predicted phases of these elements, in the same method. Most of those were relaxed by a learned potential and then loosely by DFT, which in a few left the potential's cell as it was.", "In our tests the cohesive energies of 22 transition metals missed by 0.4 eV per atom on average, and a compound carries its elements' errors in proportion.", "The states at the Fermi level are averaged over about 0.1 eV.", "A label such as Nb1 counts that element's sites, in the structure's order.", "The formation energy is relative to bcc Nb, fcc Rh and fcc Ir.", "Our list of phases has no other structure of this formula, so none was compared."], "caution": "Some of these results are doubtful; see the notes after them.", "structure": {"cell": {"a": 3.851, "b": 3.937, "c": 16.162}, "sites": [["Nb", "2a", 0, 0, 0], ["Nb", "4j", 0.5, 0, 0.3663], ["Rh", "4i", 0, 0, 0.25], ["Ir", "2c", 0.5, 0.5, 0], ["Ir", "4j", 0.5, 0, 0.1259]], "relaxed_in": "r²SCAN", "before_relaxation": {"source": "a calculated one from the Alexandria database", "space_group": "Immm", "cell": {"a": 3.903, "b": 3.962, "c": 16.203}, "sites": [["Nb", "2a", 0, 0, 0], ["Nb", "4j", 0.5, 0, 0.3681], ["Rh", "4i", 0, 0, 0.2498], ["Ir", "2c", 0.5, 0.5, 0], ["Ir", "4j", 0.5, 0, 0.1261]]}}, "values": {"formation_energy_eV_per_atom": -0.541, "energy_above_hull_meV_per_atom": 62, "cohesive_energy_eV_per_atom": 6.98, "band_gap_eV": 0.0, "states_at_fermi_level_per_eV_per_atom": 0.74, "unenhanced_sommerfeld_coefficient_mJ_per_K2_per_mol_of_atoms": 1.75, "density_g_per_cm3": 14.38, "volume_Å3_per_atom": 15.31, "magnetic_order": "antiferromagnetic", "kind_of_order_is_decided_in_this_method": false, "net_moment_μB_per_formula_unit": 0.0, "formation_energy_with_spin_orbit_eV_per_atom": -0.538, "band_gap_with_spin_orbit_eV": 0.0, "states_at_fermi_level_with_spin_orbit_per_eV_per_atom": 0.78, "dimensions_of_bonding": 3, "is_polar": false, "nearest_neighbours_Å": {"Nb–Rh": 2.69, "Nb–Ir": 2.75}, "neighbours": {"Nb1": "8 Ir (4 at 2.75 and 4 at 2.80 Å) and 4 Nb at 2.92 Å [cuboctahedron]", "Nb2": "4 Rh (2 at 2.69 and 2 at 2.72 Å), 6 Ir (4 at 2.76 and 2 at 2.89 Å) and 2 Nb at 2.92 Å [cuboctahedron]", "Rh": "4 Nb (2 at 2.69 and 2 at 2.72 Å), 4 Rh at 2.75 Å and 4 Ir (2 at 2.78 and 2 at 2.81 Å) [cuboctahedron]", "Ir1": "8 Nb (4 at 2.75 and 4 at 2.89 Å) and 4 Ir at 2.83 Å [cuboctahedron]", "Ir2": "6 Nb (4 at 2.76 and 2 at 2.80 Å), 4 Rh (2 at 2.78 and 2 at 2.81 Å) and 2 Ir at 2.83 Å [cuboctahedron]"}, "lowest_mixture_of_other_formulas": [{"formula": "NbIr", "space_group": "Cmcm", "share_of_atoms": 0.5, "formation_energy_eV_per_atom": -0.59}, {"formula": "NbRh3", "space_group": "P6_3/mmc", "share_of_atoms": 0.333, "formation_energy_eV_per_atom": -0.582, "structure_is_from": "the Materials Project"}, {"formula": "NbIr3", "space_group": "P6_3/mmc", "share_of_atoms": 0.167, "formation_energy_eV_per_atom": -0.687, "structure_is_by_analogy": true}], "energy_above_that_mixture_meV_per_atom": 62}, "notes_on_the_results": {"notes": ["The NbIr₃ in the mixture lies 9 meV per atom below a measured form, which is in space group Pm-3m (COD 1538111).", "The magnetic order is undecided, since the lowest states are too close to rank with confidence. DFT often gives a metal weak moments that the real one lacks, so this one's may not be real."]}, "run_times": {"relaxation_and_ground_state": ["The learned potential PET-MAD, first guess at the structure, which DFT may not use (8 atoms): 14 s on 4 vCPUs (AMD EPYC).", "r²SCAN single point, 7 runs (8 atoms): from 12 s (243 k-points, light settings) to 29 s (400 k-points, spin-polarised, light settings) on 4 vCPUs (Intel Xeon), summing to 2.5 min.", "r²SCAN single point, 6 runs (spin-polarised): from 30 s to 40 s (both of those: 16 atoms, 200 k-points, light settings) on 16 vCPUs, summing to 3.2 min.", "r²SCAN relaxation, 3 runs (spin-polarised): from 27 s (8 atoms, 320 k-points, 6 steps) to 1.9 min (16 atoms, 400 k-points, 5 steps) on 16 vCPUs (Intel Xeon), summing to 3.1 min.", "r²SCAN single point with band energies (16 atoms, 400 k-points, bands at 282 k-points, spin-polarised): 53 s on 16 vCPUs (AMD EPYC).", "r²SCAN single point with density of states (16 atoms, 96 k-points, 768-point k-mesh for the density of states, spin-polarised): 58 s on 16 vCPUs (Intel Xeon).", "r²SCAN+SOC single point with density of states (16 atoms, 96 k-points, 768-point k-mesh for the density of states): 2.8 min on 16 vCPUs (Intel Xeon).", "Together these used 3.1 vCPU-hours."]}}